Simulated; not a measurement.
{"formula": "Cs2NaFeF6", "space_group": "Fm-3m", "property": "magnetic ordering temperature, exchange couplings and magnons", "method": {"name": "r²SCAN+U (U = 2.5 eV on Fe) fit to collinear orders' energies, with a classical Monte Carlo", "program": "The DFT code and UppASD 6.0.2", "known_error": "On oxides and fluorides with a U it was mostly too low, and came within a quarter of the measured ordering temperature for 7 of 9 in our first test but only 1 of 11 in a second, where it gave 0.1 to 2 times the measured one, and it was far too high for a ferromagnetic iodide."}, "notes": ["These values belong to the calculated collinear order, which may well not be the real one, and another order would have others.", "The couplings are from the energies of collinear orders, with the relaxed crystal held. 10 runs were made, in cells of up to 40 atoms. The k-meshes have 16 to 36 points.", "The model leaves out anisotropy, which can hold a collinear order against a small gain.", "The Curie–Weiss temperature is much rougher than an ordering temperature, and can have the wrong sign where couplings compete.", "A coupling's neighbours are the number of such pairs that an atom of its first site has, on average.", "With the same couplings, quantum spins S would have mean-field and Curie–Weiss temperatures (S + 1)/S times as large as these classical ones.", "With a U the couplings and magnons may still be too strong. Classical spins order too low, which can hide that in the temperature.", "The remaining notes are on the crystal's structure and ground state.", "The measured crystal that matches it was made under high pressure, and may be only metastable at normal pressure.", "In our tests on five chlorides and bromides, the gap in r²SCAN with a U was up to 1.5 eV too narrow. We have tested no fluoride, whose gap may be several eV too narrow.", "r²SCAN+U can choose the wrong magnetic order, or give one to a crystal that really has none."], "caution": "Some of these results are doubtful; see the notes after them.", "structure": {"cell": {"a": 8.721}, "sites": [["Cs", "8c", 0.25, 0.25, 0.25], ["Na", "4a", 0, 0, 0], ["Fe", "4b", 0.5, 0.5, 0.5], ["F", "24e", 0.275, 0, 0]], "relaxed_in": "r²SCAN+U (U = 2.5 eV on Fe)", "starting_structure": "a measured one from the Crystallography Open Database"}, "values": {"neel_temperature_K": null, "mean_field_temperature_K": null, "curie_weiss_temperature_K": -3.1, "model_keeps_the_order": false, "magnon_bandwidth_meV": null, "mean_spins_with_what_they_induce_μB": {"Fe": 5.0}, "chief_couplings": [{"pair": "Fe–Fe", "distance_Å": 6.17, "neighbours": 12, "spins": "67% opposed", "J_meV": -0.07}, {"pair": "Fe–Fe", "distance_Å": 8.72, "neighbours": 6, "spins": "parallel", "J_meV": 0.0}]}, "ground_state": {"method": "r²SCAN+U", "program": "dft", "energy_above_hull_meV_per_atom": 0, "magnetic_order": "antiferromagnetic"}, "notes_on_the_results": {"notes": ["They are fitted to E = −Σ J e·e over pairs of unit vectors, so a positive J favours parallel spins. There are 2 couplings, out to 8.7 Å, which take in those of longer bonds. The fit misses the energies by 0.00 meV per spin, where those energies span 0.53 meV per spin.", "All of one atom's couplings add up to: Fe +0.25 meV. In such a sum each counts as positive where it favours this order. In the model, parallel spins lie 0.52 meV per spin above this order, with the structure held.", "Cooled in UppASD, the model ends in another collinear order, 0.01 meV per spin below this order. That gain is 4.1% of the cooled state's energy. In that state the Fe–Fe pairs at 6.17 Å that are opposed in this order have a mean cosine of −0.50, and the Fe–Fe pairs at 6.17 Å that are parallel in this order have a mean cosine of 0.00.", "In a classical Monte Carlo (UppASD) the cooled state orders at 0.36 K, against 0.99 K in mean field. Since that state isn't the collinear order that was calculated, neither of its temperatures is given as a value."]}, "run_times": {"this_property": ["r²SCAN+U single point, 6 runs (spin-polarised): from 12 s (20 atoms, 32 k-points) to 28 s (40 atoms, 16 k-points) on 4 vCPUs (AMD EPYC), summing to 1.7 min.", "r²SCAN+U single point, 4 runs (40 atoms, spin-polarised): from 12 s (16 k-points) to 15 s (18 k-points) on 16 vCPUs (AMD EPYC), summing to 55 s.", "UppASD, classical Heisenberg Monte Carlo temperature scan with the model's ground state (2 spins and 18 couplings per cell, supercells of some thousands of spins): 40 s on 16 vCPUs (AMD EPYC).", "Together these used 32 vCPU-minutes."]}}